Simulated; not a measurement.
{"formula": "Sn5Bi", "space_group": "P6/mmm", "property": "electric field gradients and quadrupole couplings", "method": {"name": "r²SCAN", "program": "dft", "known_error": "In our tests on 74 crystals, 83 quadrupole couplings of various elements lay typically 10% from the measured ones, and within 25% four times in five, though small ones can be far off."}, "notes": ["The gradients are for atoms at rest. Vzz is the tensor's principal value of largest size. A coupling is the size of eQVzz/h, for the isotope's tabulated quadrupole moment Q (Stone, IAEA, INDC(NDS)-0833, 2021, and for Bi arXiv:2503.19488). A site's number counts its element's sites in the structure's order. The gradients are calculated with harder PAW data than usual, which can change the gradients at elements other than Bi by about a tenth.", "Spin–orbit coupling is left out, which can move the gradients at and beside Sn and Bi. In our tests it moved some heavy elements' by next to nothing, and Bi's in Bi₂Se₃ by over half.", "The remaining notes are on the crystal's structure and ground state.", "r²SCAN puts grey tin, the reference for Sn, about 0.1 eV per atom too far below white tin, the metal (against the real difference in Mehl et al., arXiv:2010.07168). So a metal's formation energy can be about 0.1 eV too high for each Sn atom, as our fit to measured intermetallics also finds, with a wide scatter. That changes its energy above the hull only where elemental Sn is a competing phase."], "caution": "Some of these results are doubtful; see the notes after them.", "structure": {"cell": {"a": 5.679, "c": 6.183}, "sites": [["Sn", "1a", 0, 0, 0], ["Sn", "2c", "1/3", "2/3", 0], ["Sn", "2d", "1/3", "2/3", 0.5], ["Bi", "1b", 0, 0, 0.5]], "relaxed_in": "r²SCAN", "starting_structure": "a calculated one from the Alexandria database"}, "values": {"sites": {"Sn1": {"Vzz_1e21_V_per_m2": -2.31, "asymmetry": 0.0}, "Sn2": {"Vzz_1e21_V_per_m2": -7.84, "asymmetry": 0.0}, "Sn3": {"Vzz_1e21_V_per_m2": -9.95, "asymmetry": 0.0}, "Bi": {"Vzz_1e21_V_per_m2": -29.0, "asymmetry": 0.0, "Vzz_axis": "along c (towards a neighbouring Sn)", "isotope": "209Bi", "quadrupole_coupling_size_MHz": 296, "highest_NQR_line_MHz": 49.3}}}, "ground_state": {"method": "r²SCAN", "program": "dft", "energy_above_hull_meV_per_atom": 148, "magnetic_order": "none"}, "notes_on_the_results": {"notes": ["By Löwdin's projections, Bi's p orbital along the axis of Vzz holds 1.09 electrons, and the two across it 0.98 each on average. These counts move charge from anions to cations, so they compare only between sites with like neighbours, and to about 0.03 electron. In our tests an imbalance of under 0.2 electron followed the gradient poorly.", "At Sn1, Sn2 and Sn3, a coarser mesh of k-points may change the gradient by up to a quarter, or by 0.04 × 10²¹ V/m² where it is small."]}, "run_times": {"this_property": ["r²SCAN single point with electric field gradients (6 atoms, 2,925 k-points, 800 eV cutoff): 17 s on 16 vCPUs (AMD EPYC).", "r²SCAN single point with electric field gradients (6 atoms, 11×11×11 k-mesh, 800 eV cutoff): 44 s on 4 vCPUs (Intel Xeon).", "r²SCAN single point (6 atoms, 648 k-points): 11 s on 4 vCPUs (AMD EPYC).", "Together these used 8.2 vCPU-minutes."]}}